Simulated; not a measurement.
{"formula": "ThIrGa", "space_group": "P-62m", "property": "electric field gradients and quadrupole couplings", "method": {"name": "r²SCAN", "program": "dft", "known_error": "These runs use's own PAW data, which differ from the ground state's."}, "notes": ["The gradients are for atoms at rest. Vzz is the tensor's principal value of largest size. A coupling is the size of eQVzz/h, for the isotope's tabulated quadrupole moment Q (Stone, IAEA, INDC(NDS)-0833, 2021). A site's number counts its element's sites in the structure's order.", "Spin–orbit coupling is left out, which can move the gradients at and beside Th and Ir. In our tests it moved some heavy elements' by next to nothing, and Bi's in Bi₂Se₃ by over half.", "We haven't compared a gradient at Th with measurement, so the known error doesn't cover it."], "caution": "Some of these results are doubtful; see the notes after them.", "values": {"sites": {"Th": {"Vzz_1e21_V_per_m2": 23.5, "asymmetry": 0.79, "isotope": "229Th", "quadrupole_coupling_size_MHz": 1770, "highest_NQR_line_MHz": 485}, "Ir1": {"Vzz_1e21_V_per_m2": -10.8, "asymmetry": 0.0, "Vzz_axis": "along c", "isotope": "191Ir", "quadrupole_coupling_size_MHz": 213, "highest_NQR_line_MHz": 107}, "Ir2": {"Vzz_1e21_V_per_m2": 32.2, "asymmetry": 0.0, "Vzz_axis": "along c", "isotope": "191Ir", "quadrupole_coupling_size_MHz": 636, "highest_NQR_line_MHz": 318}, "Ga": {"Vzz_1e21_V_per_m2": -6.96, "asymmetry": 0.46, "isotope": "69Ga", "quadrupole_coupling_size_MHz": 28.8, "highest_NQR_line_MHz": 14.9}}}, "structure": {"cell": {"a": 7.223, "c": 4.093}, "sites": [["Th", "3f", 0.416, 0, 0], ["Ir", "1a", 0, 0, 0], ["Ir", "2d", "1/3", "2/3", 0.5], ["Ga", "3g", 0.7677, 0, 0.5]], "relaxed_in": "r²SCAN", "starting_structure": "a calculated one from the Materials Project"}, "ground_state": {"method": "r²SCAN", "program": "dft", "energy_above_hull_meV_per_atom": 0, "magnetic_order": "none"}, "notes_on_the_results": {"notes": ["By Löwdin's projections in the DFT code, Ir1's d orbitals hold 7.98 electrons, and dxy + dx²−y² − (dxz + dyz)/2 − dz² is +0.05, with z along the axis of Vzz; Ir2's d orbitals hold 8.00 electrons, and dxy + dx²−y² − (dxz + dyz)/2 − dz² is +0.03, with z along the axis of Vzz. These counts move charge from anions to cations, so they compare only between sites with like neighbours, and to about 0.03 electron. A positive imbalance makes Vzz more positive, but uneven p orbitals, which aren't counted, often outweigh it.", "The gradient at Ir1 and Ir2 is less sure than the known error says.", "At Th and Ga, a coarser mesh of k-points may change the gradient by up to a quarter, or by 0.04 × 10²¹ V/m² where it is small.", "The remaining notes are on the crystal's structure and ground state.", "Learned potentials relaxed some other structures of this formula and put them higher, and DFT didn't calculate them, so one may still be lower."]}, "run_times": {"this_property": ["r²SCAN single point with electric field gradients (9 atoms, 2,880 k-points): 2.7 min on 4 vCPUs (Intel Xeon).", "r²SCAN single point with electric field gradients on a coarser k-mesh as a check (9 atoms, 1,296 k-points): 1.9 min on 4 vCPUs (Intel Xeon).", "r²SCAN single point (9 atoms, 588 k-points): 28 s on 4 vCPUs (AMD EPYC).", "Together these used 20 vCPU-minutes."]}}